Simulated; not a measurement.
{"formula": "Cs2LiPbBr5", "space_group": "Cmc2_1", "property": "electric field gradients and quadrupole couplings", "method": {"name": "r²SCAN+rVV10", "program": "dft", "known_error": "In our tests on 74 crystals, 83 quadrupole couplings of various elements lay typically 10% from the measured ones, and within 25% four times in five, though small ones can be far off."}, "notes": ["The gradients are for atoms at rest. Vzz is the tensor's principal value of largest size. A coupling is the size of eQVzz/h, for the isotope's tabulated quadrupole moment Q (Stone, IAEA, INDC(NDS)-0833, 2021). A site's number counts its element's sites in the structure's order.", "Spin–orbit coupling is left out, which can move the gradients at and beside Pb. In our tests it moved some heavy elements' by next to nothing, and Bi's in Bi₂Se₃ by over half.", "We haven't compared a gradient at Pb with measurement, so the known error doesn't cover it.", "The remaining notes are on the crystal's structure and ground state.", "Without spin–orbit coupling, the gap in r²SCAN+rVV10 of a halide of Tl or Pb is typically about 10% too narrow.", "With spin–orbit coupling a gap in r²SCAN+rVV10 is usually too narrow, so it needn't be nearer the real one than the gap without."], "structure": {"cell": {"a": 4.566, "b": 20.52, "c": 14.052}, "sites": [["Cs", "4a", 0, 0.104, 0], ["Cs", "4a", 0, 0.127, 0.38], ["Li", "4a", 0, 0.439, 0.2362], ["Pb", "4a", 0, 0.2102, 0.6703], ["Br", "4a", 0, 0.0596, 0.6471], ["Br", "4a", 0, 0.2806, 0.0278], ["Br", "4a", 0, 0.3138, 0.3137], ["Br", "4a", 0, 0.3514, 0.6867], ["Br", "4a", 0, 0.499, 0.3858]], "relaxed_in": "r²SCAN+rVV10", "starting_structure": "a calculated one from the Alexandria database"}, "values": {"sites": {"Cs1": {"Vzz_1e21_V_per_m2": -6.5, "asymmetry": 0.4, "isotope": "133Cs", "quadrupole_coupling_size_MHz": 0.539, "highest_NQR_line_MHz": 0.114}, "Cs2": {"Vzz_1e21_V_per_m2": 1.69, "asymmetry": 0.3, "isotope": "133Cs", "quadrupole_coupling_size_MHz": 0.14, "highest_NQR_line_MHz": 0.03}, "Li": {"Vzz_1e21_V_per_m2": 0.108, "asymmetry": 0.41, "isotope": "7Li", "quadrupole_coupling_size_MHz": 0.105, "highest_NQR_line_MHz": 0.054}, "Pb": {"Vzz_1e21_V_per_m2": -13.1, "asymmetry": 0.6}, "Br1": {"Vzz_1e21_V_per_m2": -7.22, "asymmetry": 0.42, "Vzz_axis": "at 62° to its shortest bond (to Li)", "isotope": "79Br", "quadrupole_coupling_size_MHz": 53.9, "highest_NQR_line_MHz": 27.7}, "Br2": {"Vzz_1e21_V_per_m2": -12.2, "asymmetry": 0.55, "Vzz_axis": "at 89° to its shortest bond (to Pb)", "isotope": "79Br", "quadrupole_coupling_size_MHz": 91.2, "highest_NQR_line_MHz": 47.9}, "Br3": {"Vzz_1e21_V_per_m2": -6.96, "asymmetry": 0.55, "Vzz_axis": "at 12° to its shortest bond (to Li)", "isotope": "79Br", "quadrupole_coupling_size_MHz": 51.9, "highest_NQR_line_MHz": 27.2}, "Br4": {"Vzz_1e21_V_per_m2": 13.4, "asymmetry": 0.19, "Vzz_axis": "along b (towards a neighbouring Pb)", "isotope": "79Br", "quadrupole_coupling_size_MHz": 99.8, "highest_NQR_line_MHz": 50.2}, "Br5": {"Vzz_1e21_V_per_m2": 4.36, "asymmetry": 0.26, "Vzz_axis": "towards a neighbouring Li", "isotope": "79Br", "quadrupole_coupling_size_MHz": 32.6, "highest_NQR_line_MHz": 16.5}}}, "ground_state": {"method": "r²SCAN+rVV10", "program": "dft", "energy_above_hull_meV_per_atom": 21, "magnetic_order": "none"}, "notes_on_the_results": {"notes": ["By Löwdin's projections, Br1's p orbital along the axis of Vzz holds 1.90 electrons, and the two across it 1.84 each on average; Br2's p orbital along the axis of Vzz holds 1.87 electrons, and the two across it 1.76 each on average; Br4's p orbital along the axis of Vzz holds 1.72 electrons, and the two across it 1.83 each on average. These counts move charge from anions to cations, so they compare only between sites with like neighbours, and to about 0.03 electron. In our tests an imbalance of under 0.2 electron followed the gradient poorly."]}, "run_times": {"this_property": ["r²SCAN+rVV10 single point with electric field gradients (18 atoms, 81 k-points): 14 s on 16 vCPUs (AMD EPYC).", "r²SCAN+rVV10 single point (18 atoms, 81 k-points): 29 s on 16 vCPUs (Intel Xeon).", "Together these used 11 vCPU-minutes."]}}